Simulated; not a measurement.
{"formula": "K3(CO3)F", "space_group": "R-3c", "property": "point defect", "of": {"defect": "O vacancy"}, "method": {"name": "DD-RSH-CAM supercell at one k-point, with the atoms held where r²SCAN left them after a search in PBEsol, and corrected for its size", "program": "VASP 6.6.1, with our DFT code for the band gap and the permittivities, and pydefect 0.10.1 for the correction", "known_error": "Seven anion vacancies' levels were 0.2 eV from measured ones on average."}, "notes": ["Charges from +2 to 0 were calculated, in a supercell of 64 atoms whose images lie 10.1 Å apart. There, at one mean-value k-point, away from Γ, VASP relaxed five defect structures with PBEsol, and then, with r²SCAN, the best at each charge that the defect held. A relaxation stops, often at its first step in the second functional, once it is predicted to gain under 4 meV more in the first or 8 meV in the second, and that gain is counted. One that runs out of steps may have up to 50 meV left. The size correction (after Kumagai and Oba) uses a static permittivity of 6.0 to 6.6 by axis.", "The remaining notes are on the crystal's structure and ground state.", "The gap in r²SCAN is typically 20 to 30% too narrow, by our tests."], "caution": "Some of these results are doubtful; see the notes after them.", "structure": {"cell": {"a": 7.421, "c": 16.106}, "sites": [["K", "18e", 0.4305, 0, 0.25], ["C", "6a", 0, 0, 0.25], ["O", "18e", 0.8254, 0, 0.25], ["F", "6b", 0, 0, 0]], "relaxed_in": "r²SCAN", "starting_structure": "a measured one from the Crystallography Open Database"}, "values": {"host_band_gap_eV": 9.25, "stable_charges": [2, 1, 0], "further_charges_may_be_stable": true, "transition_levels": [{"charges": "+2/+1", "above_valence_band_eV": 3.19, "below_conduction_band_eV": 6.05}, {"charges": "+1/0", "above_valence_band_eV": 4.82, "below_conduction_band_eV": 4.43}]}, "ground_state": {"method": "r²SCAN", "program": "our DFT code", "energy_above_hull_meV_per_atom": 3, "magnetic_order": "none"}, "notes_on_the_results": {"notes": ["VASP then ran DD-RSH-CAM on three of the defect's structures and on the perfect cell, with the atoms held. Those are the states that were stable in r²SCAN or might become so, and the hybrid hasn't tested any other charge. The valence-band top is the perfect cell's highest level, moved by r²SCAN's step from its k-point to the true top, and the gap of 9.2 eV is DD-RSH-CAM's by our DFT code. DD-RSH-CAM's share of exact exchange falls from 100% at short range to 45% at long range, which is the inverse of the crystal's electronic permittivity, and is half way between at 0.3 Å.", "As the Fermi level rises through the gap, the defect's charge goes from +2 to +1, then 0. (+2/+1) lies 3.19 eV above the valence-band top and 6.05 eV below the conduction-band bottom. (+1/0) lies 4.82 eV above the valence-band top and 4.43 eV below the conduction-band bottom. No negative state was found to be stable in the gap.", "Counting from the valence-band top, the study from r²SCAN's energies, in HSE06's gap of 5.9 eV, has (+2/+1) at 0.83 eV; (+1/0) at 2.38 eV. That puts (+2/+1) 5.04 eV and (+1/0) 3.50 eV below HSE06's conduction-band bottom.", "At a charge of +2, its nearest C (at first 1.30 Å away) moves about 0.4 Å outwards. At a charge of +1, with one unpaired electron and 96% of the atoms' spin on one C and two O, its nearest C (at first 1.30 Å away) moves about 0.05 Å outwards. At a charge of 0, its nearest C (at first 1.30 Å away) moves about 0.1 Å inwards.", "At a charge of +2, DD-RSH-CAM leaves a force of 1.7 eV/Å, net of any in the perfect cell, on an atom, so that state might gain up to some tenths of an eV by relaxing.", "No run was made at a negative charge, since the search stops where PBEsol shows no level of the defect's own for more electrons, so such a state isn't ruled out.", "The study in r²SCAN has these doubts, which the hybrid hasn't tested. With the Fermi level at the valence-band top, F on O's site and a distant vacancy of F together cost 0.7 eV less, so there this vacancy may turn into such a pair.", "In the study in r²SCAN, the last hole at a charge of +2 is bound hardly more deeply, if at all, than one that traps itself in the perfect crystal, which gains 1.06 eV with its self-interaction avoided. So it may belong or pass to the host, and that charge may not be stable. In our tests on nine oxides of Zn, Cd or main-group metals, DD-RSH-CAM's gap was always wider than the measured one, by 0.7 eV on average. So this gap may be too wide, and levels may lie nearer one edge or both than is given."]}, "run_times": {"this_property": ["Our DFT code, r²SCAN DFPT permittivity and Born charges with their ground state (16 atoms, 50 k-points, further k-points of its own for the field's response): 10 s on 16 vCPUs (AMD EPYC).", "Our DFT code, RPA@r²SCAN dielectric matrix at one q-point with its ground state (16 atoms, 4 k-points, 1,068 empty bands, 150 eV screening cutoff): 17 s on 16 vCPUs (AMD EPYC).", "Our DFT code, DD-RSH-CAM single point (16 atoms, 3×3×3 k-mesh): 36 s on 16 vCPUs (Intel Xeon).", "Our DFT code, r²SCAN single point (16 atoms, 50 k-points): 9 s on 4 vCPUs (AMD EPYC).", "Our DFT code, HSE06 single point (16 atoms, 3×3×3 k-mesh): 16 s on 16 vCPUs (AMD EPYC).", "Our DFT code, r²SCAN single point with band energies (16 atoms, 80 k-points, bands at 4 k-points): 12 s on 4 vCPUs (AMD EPYC).", "Our DFT code, r²SCAN DFPT Γ-point phonons, permittivity and Born charges with their ground state (16 atoms, 50 k-points, further k-points of its own for the field's response): 29 s on 16 vCPUs (AMD EPYC).", "pydefect, finite-size charge corrections, 8 runs: 2 to 3 s each on 4 vCPUs, summing to 17 s.", "Its runs, timed or not, include those on the perfect crystal, and the semilocal search for the defect's structures."]}}